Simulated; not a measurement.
{"material": "I4/m Nb₅Te₄(100) on Pm-3n W(100)", "family": "joints between two conductors", "design": {"substrate": "W Pm-3n", "film": "Nb5Te4", "fit": 1}, "method": "One abrupt interface between two stoichiometric slabs in vacuum, at 0 K, with the film strained to the substrate. Indices are on the axes of each space group's standard setting. Each crystal was relaxed beforehand in r²SCAN+rVV10 in VASP. The learned potential PET-MAD ranked its faces and endings, and with D3 chose the arrangement, and but for magnetic metals and some other magnets set the film's thinning and inner displacements and each slab's far face, which DFT holds as they are. r²SCAN+rVV10 in our DFT code (PAW, 480 eV, dipole correction) relaxed up to 6 Å on each side of the interface, and the same atoms of each slab alone, for up to three pairs of endings. The values are those of the pair with the highest work of separation less the cost of its two cuts, which is the potential's less what the bare slabs gain in DFT.", "check_against_measurements": {"summary": "The works were compared with published values for 30 pairs. The 6 pairs of solid elements, whose values rest on estimated surface energies, were 0.27 J/m² off (root mean square), but the 24 of a metal on a carbide, nitride or boride, mostly measured as liquid drops and then raised by 28% (the median by which the solid metals' calculated surface energies exceed their liquids' measured surface tensions), were 1.3 J/m² too high on average, and their differences hardly beat predicting none (1.15 against 1.26 J/m²). The work functions of 41 faces, nearly all of elements, were 0.31 eV off, and 0.11 eV too low on average. Works between other compounds, and the distance, are unchecked. About a fifth of the library was added after this comparison: most of its magnets, ordered alloys and semimetals, every crystal of over 24 atoms, and those with Pr, Nd or a noble gas.", "properties": {"work of separation": {"bar": "missed, with an error in a change of 1.18 J/m², against a bar of 0.45 and 1.44 for predicting no change", "least_change_taken_as_resolved": "1.45 J/m²"}, "contact potential": {"bar": "missed, with an error in a change of 0.41 eV, against a bar of 0.30 and 0.82 for predicting no change", "least_change_taken_as_resolved": "0.45 eV"}}}, "warnings": ["Nothing tests how far the two crystals would react in time, or whether this interface could be grown. Other faces, endings or oxygen contents can give very different values."], "caution": "Some of these results are doubtful; see the notes after them.", "substrate": {"formula": "W", "space_group": "Pm-3n", "lattice_lengths_A": [5.037, 5.037, 5.037], "face": "(100)", "cells_in_the_ending": 1, "outer_planes_before_relaxing": "W, W₃ at 1.3 Å, W at 2.5 Å", "bare_work_function_eV": 4.4}, "film": {"formula": "Nb5Te4", "space_group": "I4/m", "lattice_lengths_A": [10.336, 10.336, 3.685], "face": "(100)", "cells_in_the_ending": 1, "outer_planes_before_relaxing": "Te, Nb at 1.0 Å, Nb at 1.7 Å, Te at 2.3 Å", "on_the_relaxed_bare_face": "each element's outermost atom lies at a depth of 0.0 Å for Te and 1.6 Å for Nb", "note": "The lattice lengths are the unstrained crystal's, and the bare levels the strained film's.", "bare_work_function_eV": 4.02}, "fit": "2 cells of Nb₅Te₄(100) on 3 of W(100), with [001] along [011], in 76.1 Å² and 114 atoms; the film is strained by +3.4% and −3.3% in the plane and −0.5% along its normal", "values": {"work_of_separation_J_per_m2": 2.56, "shortest_distance_across_A": 2.63, "contact_potential_eV": -0.38}, "standard_errors": {}, "definitions": {"work_of_separation_J_per_m2": "The energy to part the interface into two relaxed slabs, with the film still strained.", "shortest_distance_across_A": "The shortest distance between an atom of the substrate and one of the film.", "contact_potential_eV": "The film's work function less the substrate's, on the bare faces that join."}, "search": ["the learned potential PET-MAD, with D3's dispersion, relaxed 32 placings of 2 pairs of endings, and has a work of separation of 2.91 J/m² for this one", "W ends, before relaxing and in one cell of its face, in W, W₃ at 1.3 Å, W at 2.5 Å", "Nb₅Te₄ ends, before relaxing and in one cell of its face, in Te, Nb at 1.0 Å, Nb at 1.7 Å, Te at 2.3 Å"], "other_endings": ["in the same DFT with W ending in W₃, W at 1.3 Å, W₃ at 2.5 Å, which ranks 0.49 J/m² behind: contact potential −1.10 eV and work of separation 2.09 J/m², with a bare work function of 5.13 eV for W and Nb–W nearest across (its joined cell's furthest atom, of Te, moved 3.98 Å; less sure, for a rearranged joined cell and the start of a reaction or of mixing)"], "bonding": "shortest distance across 2.63 Å (Nb–W, the film's atom first); contacts within 1.17 times their covalent radii and 0.7 Å of both atoms' shortest: Nb–W 21.0 per nm² at 2.63–3.30 Å, Te–W 13.1 per nm² at 2.74–3.21 Å", "structure": {"cell_A": [[5.037, 5.037, 0.0], [-10.074, 5.037, 0.0], [0.0, 0.0, 43.2]], "symbols": "W W W W W W W W W W W W W W W W W W W W W W W W W W W W W W W W W W W W W W W W W W W W W W W W W W W W W W W W W W W W Te Nb Nb Te Nb Te Nb Nb Te Te Nb Nb Te Nb Te Nb Nb Te Te Nb Nb Te Nb Te Nb Nb Te Te Nb Nb Te Nb Te Nb Nb Te Te Nb Nb Te Nb Te Nb Nb Te Te Nb Nb Te Nb Te Nb Nb Te", "substrate_atoms": 60, "positions_from_the_learned_potential_A": [[-2.52, 7.56, 7.51], [-3.77, 5.03, 7.63], [-1.25, 5.04, 7.63], [-5.04, 7.55, 8.49], [-5.03, 5.04, 9.97], [-2.52, 6.3, 9.96], [-2.52, 8.8, 9.96], [-5.04, 7.56, 11.13], [-2.52, 7.56, 12.44], [-3.78, 5.04, 12.44], [-1.26, 5.04, 12.44], [-5.04, 7.56, 13.68], [-5.05, 5.04, 14.95], [-2.53, 6.3, 14.93], [-2.52, 8.81, 14.94], [-5.03, 7.57, 16.23], [-2.52, 7.5, 17.48], [-3.78, 5.05, 17.39], [-1.26, 5.03, 17.46], [-5.12, 7.51, 18.7], [-7.55, 7.56, 7.51], [-8.8, 5.03, 7.63], [-6.29, 5.04, 7.63], [-0.0, 2.52, 8.49], [-10.07, 5.04, 9.97], [-7.56, 6.3, 9.96], [2.52, 3.77, 9.96], [0.0, 2.52, 11.13], [2.52, 2.52, 12.44], [-8.81, 5.04, 12.44], [-6.3, 5.04, 12.44], [0.0, 2.52, 13.7], [0.01, 0.01, 14.97], [-7.55, 6.29, 14.94], [2.53, 3.78, 14.94], [-0.01, 2.54, 16.24], [2.51, 2.56, 17.39], [-8.8, 5.06, 17.46], [-6.28, 5.03, 17.43], [0.1, 2.6, 18.84], [-2.52, 2.52, 7.51], [1.27, 5.03, 7.63], [3.79, 5.04, 7.63], [-0.0, 7.55, 8.49], [0.0, 5.04, 9.97], [-2.52, 1.27, 9.96], [-2.52, 3.77, 9.96], [-5.04, 2.52, 11.13], [-2.52, 2.52, 12.44], [1.26, 5.04, 12.44], [3.78, 5.04, 12.44], [-0.01, 7.55, 13.67], [-0.01, 5.03, 14.94], [-2.52, 1.27, 14.93], [-2.53, 3.78, 14.94], [-0.03, 7.53, 16.18], [-2.53, 2.56, 17.46], [1.26, 5.11, 17.4], [3.81, 5.14, 17.47], [-5.1, 2.64, 18.67], [1.76, 6.28, 35.69], [1.68, 3.84, 34.08], [-2.59, 3.07, 33.54], [-8.24, 6.2, 32.99], [-0.14, 3.14, 32.03], [-4.79, 2.75, 31.73], [2.55, 2.97, 30.89], [-2.35, 2.84, 30.25], [-5.64, 6.09, 30.11], [0.3, 2.72, 29.21], [-5.57, 3.51, 29.05], [-5.36, 8.31, 28.38], [-3.08, 3.54, 27.71], [-5.2, 5.67, 27.09], [-7.32, 7.77, 26.46], [-5.04, 3.01, 25.79], [-4.83, 7.82, 25.11], [1.91, 6.12, 24.98], [-4.75, 5.23, 24.07], [2.0, 3.52, 23.94], [-2.74, 3.33, 23.3], [-8.12, 6.15, 22.5], [2.35, 5.65, 22.06], [-2.4, 5.3, 21.29], [-7.38, 6.27, 19.74], [-2.26, 2.81, 20.05], [2.55, 4.04, 19.77], [-0.76, 3.76, 35.69], [-0.84, 1.32, 34.08], [-0.07, 5.59, 33.54], [-5.73, 8.72, 32.99], [2.38, 5.66, 32.03], [-2.27, 5.26, 31.73], [0.03, 0.45, 30.89], [0.17, 5.35, 30.25], [-3.13, 8.61, 30.11], [2.82, 5.23, 29.21], [-3.05, 6.02, 29.05], [-7.88, 5.79, 28.38], [-0.56, 6.06, 27.71], [-2.68, 8.19, 27.09], [-9.83, 5.26, 26.46], [-2.52, 5.53, 25.79], [-7.35, 5.3, 25.11], [-0.58, 3.56, 25.05], [-2.23, 7.74, 24.05], [-0.5, 0.98, 23.89], [-0.36, 5.73, 23.29], [-5.64, 8.6, 22.55], [-0.17, 3.13, 22.0], [-4.73, 2.69, 21.43], [-0.02, 0.41, 20.37], [0.08, 5.26, 20.08], [-2.84, 8.52, 20.0]], "relaxed_positions_A": [[-2.52, 7.56, 7.51], [-3.77, 5.03, 7.63], [-1.25, 5.04, 7.63], [-5.04, 7.55, 8.49], [-5.03, 5.04, 9.97], [-2.52, 6.3, 9.96], [-2.52, 8.8, 9.96], [-5.04, 7.56, 11.13], [-2.52, 7.56, 12.44], [-3.78, 5.04, 12.44], [-1.26, 5.04, 12.44], [-5.03, 7.56, 13.67], [-5.05, 5.03, 14.96], [-2.52, 6.3, 14.93], [-2.52, 8.8, 14.96], [-5.04, 7.58, 16.22], [-2.51, 7.52, 17.48], [-3.77, 5.06, 17.39], [-1.27, 5.04, 17.47], [-5.14, 7.42, 18.66], [-7.55, 7.56, 7.51], [-8.8, 5.03, 7.63], [-6.29, 5.04, 7.63], [-0.0, 2.52, 8.49], [-10.07, 5.04, 9.97], [-7.56, 6.3, 9.96], [2.52, 3.77, 9.96], [0.0, 2.52, 11.13], [2.52, 2.52, 12.44], [-8.81, 5.04, 12.44], [-6.3, 5.04, 12.44], [-0.0, 2.52, 13.69], [0.0, 0.01, 14.97], [-7.56, 6.29, 14.94], [2.52, 3.79, 14.95], [-0.01, 2.54, 16.23], [2.5, 2.57, 17.4], [-8.79, 5.06, 17.49], [-6.26, 5.04, 17.42], [0.12, 2.59, 18.82], [-2.52, 2.52, 7.51], [1.27, 5.03, 7.63], [3.79, 5.04, 7.63], [-0.0, 7.55, 8.49], [0.0, 5.04, 9.97], [-2.52, 1.27, 9.96], [-2.52, 3.77, 9.96], [-5.04, 2.52, 11.13], [-2.52, 2.52, 12.44], [1.26, 5.04, 12.44], [3.78, 5.04, 12.44], [0.0, 7.55, 13.67], [-0.01, 5.04, 14.95], [-2.52, 1.27, 14.94], [-2.52, 3.78, 14.95], [-0.02, 7.54, 16.19], [-2.52, 2.56, 17.47], [1.24, 5.1, 17.43], [3.8, 5.15, 17.46], [-5.14, 2.63, 18.67], [1.81, 6.26, 35.75], [1.72, 3.82, 34.14], [-2.55, 3.06, 33.6], [-8.2, 6.19, 33.05], [-0.09, 3.13, 32.09], [-4.74, 2.73, 31.79], [2.6, 2.95, 30.95], [-2.31, 2.82, 30.31], [-5.6, 6.08, 30.17], [0.34, 2.7, 29.27], [-5.52, 3.49, 29.11], [-5.31, 8.29, 28.44], [-3.03, 3.53, 27.77], [-5.15, 5.65, 27.14], [-7.27, 7.76, 26.52], [-4.99, 3.0, 25.85], [-4.78, 7.8, 25.17], [1.95, 6.11, 25.05], [-4.7, 5.21, 24.12], [2.0, 3.48, 24.01], [-2.75, 3.3, 23.37], [-8.06, 6.16, 22.53], [2.37, 5.67, 22.13], [-2.35, 5.28, 21.36], [-7.46, 6.23, 19.76], [-2.21, 2.79, 20.07], [2.59, 4.04, 19.79], [-0.71, 3.74, 35.75], [-0.8, 1.3, 34.14], [-0.03, 5.58, 33.6], [-5.68, 8.71, 33.05], [2.43, 5.65, 32.09], [-2.22, 5.25, 31.79], [0.08, 0.43, 30.95], [0.21, 5.34, 30.31], [-3.08, 8.6, 30.17], [2.86, 5.22, 29.27], [-3.0, 6.01, 29.11], [-7.83, 5.78, 28.44], [-0.52, 6.05, 27.77], [-2.63, 8.17, 27.14], [-9.79, 5.24, 26.52], [-2.48, 5.52, 25.85], [-7.3, 5.28, 25.17], [-0.58, 3.59, 25.08], [-2.18, 7.72, 24.12], [-0.43, 1.0, 23.96], [-0.3, 5.78, 23.34], [-5.64, 8.62, 22.62], [-0.16, 3.12, 22.06], [-4.7, 2.7, 21.42], [-0.03, 0.42, 20.44], [0.1, 5.24, 20.1], [-2.91, 8.47, 20.01]], "largest_force_eV_per_A": 0.053}, "notes_on_the_results": {"warnings": ["The joined cell has rearranged, moving an atom of Te in Nb₅Te₄ by 4.8 Å, and another search could end elsewhere.", "The crystals have begun to react or mix, and the values include that. These atoms have lost at least half of their shortest bonds to their own crystal, and are bonded to the other: 1 Te of Nb₅Te₄ (from Nb to W)."]}, "run_times": ["structure search with the learned potential PET-MAD and D3 (114 atoms): 224 s on 16 vCPUs (AMD EPYC).", "r²SCAN+rVV10 relaxation of a slab in our DFT code, 5 runs (54 to 114 atoms): 102 to 689 s each on 16 vCPUs (AMD EPYC, Intel Xeon).", "r²SCAN+rVV10 single point of a slab in our DFT code, 2 runs (114 atoms): 184 to 191 s each on 60 vCPUs (Intel Xeon).", "r²SCAN+rVV10 single point of a slab in our DFT code, 3 runs (54 to 60 atoms): 43 to 81 s each on 16 vCPUs (AMD EPYC)."]}